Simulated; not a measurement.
{"formula": "ScO2", "space_group": "C2/m", "property": "effective masses", "method": {"name": "r²SCAN without spin–orbit coupling or phonons, as the bare bands' conductivity masses, averaged over each edge's carriers at 300 K", "program": "The DFT code and BoltzTraP2 26.3.1", "known_error": "In our tests against HSE06 with spin–orbit coupling, r²SCAN's mean masses were 8% off for the electrons of 12 semiconductors and 13% off for the holes of nine, which were mostly too light."}, "notes": ["A carrier's mass is the harmonic mean over directions.", "The distance to the next band is the least at one k-point, among the states within 0.1 eV of the edge.", "Coordinates of k are in the reciprocal axes of the conventional cell.", "The remaining notes are on the crystal's structure and ground state.", "The gap in r²SCAN is typically 20 to 30% too narrow, by our tests."], "values": {"electron_mass_mₑ": 1.8, "electron_masses_by_direction_mₑ": {"along a": 1.1, "along b": 1.4, "normal to the ab plane": 15}, "electron_density_of_states_mass_mₑ": 5.2, "effective_density_of_conduction_states_at_300_K_per_cm3": 3e+20, "conduction_bottom_at": "near k = (1.02, 0.22, −0.21)", "distance_to_the_next_conduction_band_eV": 0.23, "hole_mass_mₑ": 2.7, "hole_masses_by_direction_mₑ": {"at 2° from a": 1.6, "along b": 2.6, "at 2° from the normal to the ab plane": 13}, "hole_density_of_states_mass_mₑ": 5.6, "effective_density_of_valence_states_at_300_K_per_cm3": 3.4e+20, "valence_top_at": "zone-boundary point k = (1, 0, −0.5)", "distance_to_the_next_valence_band_eV": 0.0}, "structure": {"cell": {"a": 6.569, "b": 3.368, "c": 5.746, "beta": 95.8}, "sites": [["Sc", "4i", 0.1784, 0, 0.2254], ["O", "4i", 0.1426, 0, 0.8536], ["O", "4i", 0.4012, 0, 0.5452]], "relaxed_in": "r²SCAN", "starting_structure": "a calculated one from the Open Quantum Materials Database"}, "ground_state": {"method": "r²SCAN", "program": "dft", "energy_above_hull_meV_per_atom": 77, "magnetic_order": "none"}, "run_times": {"this_property": ["r²SCAN single point with band energies, 6 runs (6 atoms, 160 k-points): from 4 s (bands at 1 k-point) to 13 s (bands at 320 k-points) on 4 vCPUs, summing to 48 s.", "BoltzTraP2, band interpolation and Boltzmann transport (6 atoms, 4 bands, 702 irreducible k-points): 18 s on 4 vCPUs (AMD EPYC).", "Together these used 4.4 vCPU-minutes."]}}